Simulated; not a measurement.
{"defect": "a dangling bond on Si, backed by two Si and one O", "passivant": "H", "place": "0.6 Å into the Si from interface 4, the lower (001) face of Si under SiO₂", "stack": "HfO₂/SiO₂ on Si(001) (model 2)", "series": ["one dangling bond's passivants (at H114, a dangling bond on Si, backed by two Si and one O) in a stack of HfO₂/SiO₂ on Si(001) (model 2), by the passivant", "H on the dangling bonds in a stack of HfO₂/SiO₂ on Si(001) (model 2)"], "model": "The clean cell has 289 atoms and is 10.9 × 10.9 Å in the plane. It repeats 16 Å of Si, 6 Å of amorphous SiO₂, 11 Å of amorphous HfO₂ and 6 Å of amorphous SiO₂, with no vacuum. The cell is a periodic stack of 16 Å of Si(001), at its own r²SCAN lattice in the plane, and 11 Å of amorphous HfO₂, of about 9.3 g/cm³, with 6 Å of amorphous SiO₂ between them on each side. The channel's two faces have 24 Si–O and 4 Si–H bonds, and 2 Si–Si between their own atoms. The film has just enough oxygen to close every shell. The learned potentials NEP89 and PET-MAD melted the film and cooled it over about 160 ps, with restraints that kept the faces' chosen bonds, the layers and a small dipole, and kept it from crystallising. It was chosen from several such quenches for a clean gap and a weak field in the channel, in r²SCAN. r²SCAN made and undid 48 defects in it, to let it settle, and relaxed its atoms and its period. A real interface has many local structures, and this is only one model. The disorder of so small a cell leaves a built-in field of about 0.6 V/nm in the film, in HSE06, which shifts its levels with depth.", "method": "Plane-wave PAW DFT in our DFT code, with waves that fade out about a cutoff of 510 eV and end at 561, the one k-point (¼, ¼, ¼) and 0.01 eV of Gaussian smearing. The meta-GGA r²SCAN and the screened hybrid HSE06 each relaxed all the atoms, at a fixed lattice. The learned potential PET-MAD, which knows no charge, relaxed 10 starts of the bare defect and 12 with the passivant, and proposed their forms. Rough neutral single points, and then the relaxed states' orbitals, suggested which charges could be stable with the Fermi level between about -1.6 and 2.7 eV on HSE06's scale below. No charge past ±4 was tried, nor past ±2 in a cell that differs from the clean one only by an O atom or an added H. r²SCAN relaxed the likeliest forms, and any that were built by rule, with the charge +1, 0 or −1 when bare and 0 with the passivant. In each charge that the passivated one held, it also relaxed any new form among the lowest two that another learned potential found from those forms and 32 or more distortions. HSE06 relaxed the lowest of them, and further starts. Each charge's lowest state was then solved again with a free spin and a search for lower electronic states. A charge counts only if it stays at the defect, and its periodic images are removed by this study's own solution of Komsa and Pasquarello's model for layered dielectrics. The single points are only of the charges that HSE06 holds. So small a cell can't show a shallow level. A layer's band edges are calculated apart, in the same functional on a k-mesh, and lined up by the potential at its inner atoms. They are the bulk material's, and lack a thin layer's confinement, though a monolayer's are those of the lone sheet. A crystal's have r²SCAN's shift from spin–orbit coupling, which nothing else has, and a glass's lie in the tails of its bands. No energy has vibrations or temperature.", "known_errors": "Against 10 measured activation energies of H₂'s reaction with dangling bonds and of the H's loss, with zero-point terms, HSE06 was 0.35 eV off on average (16% of their size). That missed our marks, but beat predicting no change between like cases. The others' mean misses were: HISS 0.36 eV (17%), r²SCAN 0.39 eV (18%). At the Si and Ge of a channel, its barriers counted from H₂ in the gas were on average 0.33 eV too low (21%), and its energies to free an H atom 0.48 eV too high (18%). Some of the measured barriers count from H₂ dissolved in the oxide, which could move that first error by 0.1 eV (6%) either way. Those are all in Si, SiGe, SiC or SiO₂, and no other material's, passivant's or step's energy was checked. r²SCAN's anharmonic X–H stretches were on average 2.6% from 12 measured ones, some of them on free surfaces. That failed our check, as it did no better between like cases than predicting no change. Against 10 measured levels of dangling bonds at Si and SiC under SiO₂, HSE06 was 0.58 eV off on average (28% of the gap). That failed our check, as it did no better between like cases than predicting no change. On Si its +1/0 levels were on average 0.31 eV too low (28%), and its 0/−1 levels 0.13 eV too high (12%). On SiC those of a C adatom over a second-layer C, which may not be the measured centre, were 2.01 eV too high (62%). Against 46 measured levels of main-group defects in bulk crystals, placed in the middle of such stacks' channels, HSE06 gave a value for 43, and was 0.13 eV off on average (7% of the gap). That missed our marks, but beat predicting no change between like cases. Against 24 measured levels of transition metals placed likewise, HSE06 was 0.18 eV off on average (13% of the gap). That passed our check. Against 9 measured levels in insulators, which are less surely assigned, HSE06 gave a value for 7, and was 0.54 eV off on average (8% of the insulator's calculated gap), mostly too low. That missed our marks, but beat predicting no change between like cases. Against 36 measured valence offsets at insulators, HSE06 was 0.73 eV off on average (36% of their size), mostly too low. That missed our marks, but beat predicting no change between like cases. HSE06's isotropic hyperfine couplings were a median of 22% from 9 measured ones. That missed our marks, but beat predicting no change between like cases. This stack's HSE06 barrier for holes from Si into amorphous SiO₂, as a mean over its interfaces, is 0.63 eV (14%) under the median of 4 laboratories' measurements. This stack's HSE06 barrier for holes from amorphous HfO₂ into amorphous SiO₂, as a mean over its interfaces, is 0.32 eV (32%) under the median of 2 laboratories' measurements. This stack's HSE06 barrier for electrons from the valence edge of Si into amorphous SiO₂, as a mean over its interfaces, is 0.60 eV (14%) under the median of 2 laboratories' measurements. A 4×4 k-mesh moved r²SCAN's formation energies of seven defects by up to 0.03 eV (about 1%) in a stack on Si that is 12 Å wide, and a Si vacancy's by 0.18 eV (about 5%) in one of 11 Å. The search for forms had one round unless the method says two, and it can miss a lower one, above all in a glass. After one round, a harder search put some charge over 0.1 eV lower in r²SCAN in 18 of 70 random defects, by 0.55 eV on average (19% of those formation energies) and up to 1.3. After two, a third round did so in 8 of 50 others, by 0.47 eV on average (23% of those formation energies) and up to 1.0. A state with fewer than two unpaired electrons had our DFT code's light search for lower electronic states, and its standard one lowered none of 180 such states. In 139 defects, VASP's r²SCAN levels on the same structures differed by 0.02 eV on average (0.8% of the first layer's HSE06 gap). In 73 cases drawn at random, a wider search from another seed found a passivated form over 0.1 eV lower in r²SCAN for 21, by up to 3.44 eV (74% of its binding energy). In 69 cases, VASP's r²SCAN binding energy on the same structures differed by 0.03 eV on average (0.5%).", "notes": ["The passivated site is the clean stack's own, which was built round this H.", "In each charge the search preferred forms in which the passivant stays as a cap on that atom. One with other bonds can be lower.", "The lone interstitial: In HSE06's charge +1 it brings the new bonds Si39–H290 and Si47–H290. In HSE06's charge −1 it brings the new bond Si57–H290.", "Bare: At a level outside the gap of Si, one of the two charges would in time give its carrier to those bands. It stays at the defect here, since this thin cell's gap is wider or its own atoms hold it.", "With the passivant: No other charge was run, as no form had an orbital at the defect that could take one in that range. This cell can't show a shallow level.", "With the passivant: The defect may have further levels in its own layer's wider gap, since a charge whose orbital lies in the bands of Si can't be kept on it here."], "conventions": "Edges, levels and orbitals count from each functional's own valence edge of Si, where that layer comes nearest to the bare defect, though a lone interstitial inside that layer counts from the edge at its own place. A built-in field makes that edge vary with depth, which moves any energy that changes the charge. A binding energy is what it takes to remove the passivant, and a reaction energy is negative where passivation gives energy off. An energy at an edge or at mid-gap has the Fermi level there in Si, and each defect in its lowest held charge. Atoms keep their numbers in the clean stack, added ones follow those, and z runs across the layers. Each near atom is at its periodic image nearest the defect, so a bond may cross the cell's edge. An IAO charge is an atom's charge in our DFT code's intrinsic atomic orbitals.", "band_edges_eV": {"HSE06": {"Si": {"valence": 0.0, "conduction": 1.13}, "amorphous HfO₂": {"valence": -2.74, "conduction": 2.82}, "amorphous SiO₂": {"valence": -3.71, "conduction": 3.76}}, "HISS": {"Si": {"valence": 0.0, "conduction": 1.41}, "amorphous HfO₂": {"valence": -3.12, "conduction": 3.24}, "amorphous SiO₂": {"valence": -4.2, "conduction": 4.34}}, "TASK": {"Si": {"valence": 0.0, "conduction": 1.0}, "amorphous HfO₂": {"valence": -2.5, "conduction": 2.81}, "amorphous SiO₂": {"valence": -3.48, "conduction": 5.02}}, "r²SCAN": {"Si": {"valence": 0.0, "conduction": 0.76}, "amorphous HfO₂": {"valence": -2.27, "conduction": 2.18}, "amorphous SiO₂": {"valence": -3.13, "conduction": 3.24}}, "G₀W₀ from HSE06, in the bulk crystal, on HSE06's scale, with no like correction to the defect's levels": {"known_error": "G₀W₀'s edges aren't shown to be better than the hybrids'. It has no vertex terms or vibrations, its gap of Si is 1.41 eV, or 26% over the 1.12 measured at room temperature, and a start from r²SCAN made seven crystals' gaps 6 to 15% narrower.", "Si": {"valence": -0.55, "conduction": 0.86}}}, "binding_energy_eV": {"against a free H atom": {"with both in charge 0": {"HSE06": 3.64, "HISS": 3.71, "r²SCAN": 3.66}, "at the valence edge": {"HSE06": 3.45, "HISS": 3.4, "r²SCAN": 3.66}, "at mid-gap": {"HSE06": 3.64, "HISS": 3.71, "r²SCAN": 3.66}, "at the conduction edge": {"HSE06": 3.64, "HISS": 3.71, "r²SCAN": 3.66}}, "against interstitial H, as found at one place 6.5 Å into the Si": {"at the valence edge, where HSE06 gives that the charge +1": {"HSE06": 2.05, "r²SCAN": 2.38}, "at mid-gap, where HSE06 gives that the charge +1": {"HSE06": 2.81, "r²SCAN": 2.75}, "at the conduction edge, where HSE06 gives that the charge −1": {"HSE06": 2.61, "r²SCAN": 2.69}}}, "reaction_energy_at_mid-gap_eV": {"exchanging atoms with H₂ molecules": {"HSE06": -1.38, "HISS": -1.45, "r²SCAN": -1.33}}, "effect on the gap of Si": {"bare, it has a deep level in the gap; with the passivant, it is neutral across the gap": ["HSE06", "HISS"], "bare, it is neutral across the gap; with the passivant, it is neutral across the gap": ["r²SCAN"]}, "lowest_held_charges_as_the_Fermi_level_rises_through_that_gap": {"bare": {"HSE06": ["+1", "0"], "HISS": ["+1", "0"], "TASK": ["0", "−1"], "r²SCAN": ["0"]}, "passivated": {"HSE06": ["0"], "HISS": ["0"], "r²SCAN": ["0"]}}, "charge_transition_levels_eV": {"bare": {"+1/0": {"HSE06": 0.2, "HISS": 0.31, "TASK": -0.22, "r²SCAN": -0.08}, "0/−1": {"HSE06": 1.13, "HISS": 1.49, "TASK": 0.85, "r²SCAN": 0.87}}, "passivated": "No deep level was found."}, "agreement_of_the_functionals": {"spread_of_the_binding_energy_at_mid-gap": "0.07 eV, or 2% of HSE06's binding energy", "all_give_the_reaction_with_the_elements_one_sign": true, "all_give_one_effect_on_the_gap": false}, "bare_at_mid-gap_in_HSE06": [{"charge": "0", "net_spin_moment_mu_B": 1, "atoms": [{"atom": "Si4", "bonds_angstrom": {"O108": 1.645, "Si10": 2.325, "Si15": 2.33}, "bond_angles_degrees": [105.2, 105.4, 111.2], "iao_charge": 0.54, "iao_charge_in_the_clean_stack": 0.69}], "largest_move_of_a_host_atom_angstrom": {"within 5 Å": 0.04, "beyond": 0.01}, "hirshfeld_spins": {"Si4": 0.59}, "hyperfine_couplings_MHz": [{"atom": "Si4", "isotope": "Si-29", "isotropic": -461.4, "principal_values": [-592.5, -397.4, -394.3]}, {"atom": "Si15", "isotope": "Si-29", "isotropic": -34.5, "principal_values": [-48.5, -28.3, -26.7]}, {"atom": "Si10", "isotope": "Si-29", "isotropic": -30.8, "principal_values": [-46.0, -24.0, -22.6]}, {"atom": "O108", "isotope": "O-17", "isotropic": -28.7, "principal_values": [-44.2, -21.3, -20.5]}], "localised_orbitals": [{"eV": -0.21, "spin": "up", "filling": 1.0, "share_on_the_near_atoms": 0.76, "largest_shares": {"Si4": 0.41, "Si10": 0.08, "Si15": 0.08}}], "included_correction_for_periodic_images_eV": 0.0}], "passivated_in_HSE06": [{"charge": "0", "net_spin_moment_mu_B": 0, "atoms": [{"atom": "Si4", "bonds_angstrom": {"H114": 1.485, "O108": 1.642, "Si10": 2.328, "Si15": 2.334}, "bond_angles_degrees": [105.5, 105.6, 108.8, 109.8, 112.8, 113.8], "iao_charge": 0.69, "iao_charge_in_the_clean_stack": 0.69}, {"atom": "H114", "bonds_angstrom": {"Si4": 1.485}, "iao_charge": -0.09, "iao_charge_in_the_clean_stack": -0.09}], "distances_across_the_defect_angstrom": {"Si4–H114": 1.49}, "largest_move_of_a_host_atom_angstrom": {"within 5 Å": 0.0, "beyond": 0.01}, "included_correction_for_periodic_images_eV": 0.0, "near_atoms_angstrom": {"H114": [0.31, 0.3, -0.61], "Si4": [-0.31, -0.3, 0.61], "O108": [-1.42, -1.41, 0.14], "Si15": [1.21, -1.45, 1.94], "Si10": [-1.48, 1.24, 1.9], "Si3": [-2.51, -2.59, 0.47], "O117": [1.87, -3.09, -0.78], "O123": [-0.35, -2.97, -2.23], "Si7": [2.68, -2.6, 0.54], "O111": [-3.02, 2.19, -0.85], "Si1": [-2.57, 2.83, 0.59], "O109": [3.8, -1.5, 0.07], "Si18": [-0.06, 2.61, 3.17], "Si23": [2.54, -0.05, 3.26], "O115": [3.24, 2.41, -1.04], "Si19": [-2.94, -0.15, 3.12], "Si20": [-0.13, -2.86, 3.26], "O113": [-2.74, -3.26, -1.01], "Si5": [3.2, 3.03, 0.51]}}], "hydrogen's_vibrations_in_r²SCAN": {"charge": "0", "stretches_with_only_that_bond's_atoms_moving_per_cm": [{"bond": "Si4–H114", "length_angstrom": 1.486, "with_H": {"harmonic": 2190, "anharmonic_fundamental": 2120}, "with_D": {"harmonic": 1576, "anharmonic_fundamental": 1539}}], "harmonic_modes_of_its_H_with_all_other_atoms_held_per_cm": [639, 737, 2154], "their_zero_point_energy_eV": {"H": 0.219, "D": 0.155}}, "run_times": ["r²SCAN relaxation in our DFT code, 38 runs (288 to 290 atoms): 139 to 1,323 s each on 16 vCPUs (AMD EPYC, Intel Xeon, Intel Xeon 6975P-C, Intel Xeon Platinum 8488C).", "search of the defect's forms with the learned potential PET-MAD, 4 runs (288 to 290 atoms): 205 to 413 s each on 16 vCPUs (AMD EPYC).", "r²SCAN single point with a search for lower states in our DFT code, 8 runs (288 to 290 atoms): 187 to 560 s each on 32 vCPUs (AMD EPYC, Intel Xeon).", "r²SCAN rough single points on the proposed forms in our DFT code, 7 runs (288 to 290 atoms): 75 to 249 s each on 16 vCPUs (AMD EPYC, Intel Xeon 6975P-C).", "HSE06 relaxation in our DFT code, 5 runs (289 to 290 atoms): 627 to 1,210 s each on 32 vCPUs (AMD EPYC, Intel Xeon).", "HSE06 single point with a search for lower states in our DFT code, 4 runs (288 to 289 atoms): 67 to 73 s each on one H200.", "HSE06 relaxation in our DFT code, 3 runs (288 atoms): 31 to 47 s each on one H200.", "HISS single point with a search for lower states in our DFT code, 4 runs (288 to 289 atoms): 87 to 122 s each on one H200.", "TASK single point with a search for lower states in our DFT code, 4 runs (288 to 289 atoms): 192 to 468 s each on 32 vCPUs (AMD EPYC).", "relaxations with a learned potential, and not DFT, 7 runs (289 to 290 atoms): 5 to 13 s each on one shared H100.", "HSE06 relaxation in our DFT code (289 atoms): 26 s on one H100.", "HSE06 single point with a search for lower states in our DFT code (289 atoms): 76 s on one H100.", "HISS single point with a search for lower states in our DFT code (289 atoms): 96 s on one H100.", "r²SCAN displacements of hydrogen in our DFT code (289 atoms): 1,775 s on 16 vCPUs (Intel Xeon Platinum 8488C).", "HSE06 single point with a search for lower states in our DFT code, 3 runs (290 atoms): 3,099 to 5,285 s each on 60 vCPUs (Intel Xeon)."]}